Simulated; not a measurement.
{"formula": "Rb3CeAc2Te6", "space_group": "C2/m", "property": "electric field gradients and quadrupole couplings", "method": {"name": "r²SCAN+rVV10", "program": "dft", "known_error": "In our tests on 74 crystals, none a known magnet or with a U, 83 quadrupole couplings lay typically 10% from the measured ones, but small ones can be far off, and in four salts with nearly degenerate d orbitals Fe's Mössbauer splittings were mostly 1.6 to 3 times too large."}, "notes": ["The gradients are for atoms at rest. Vzz is the tensor's principal value of largest size. A coupling is the size of eQVzz/h, for the isotope's tabulated quadrupole moment Q (Stone, IAEA, INDC(NDS)-0833, 2021). A site's number counts its element's sites in the structure's order.", "Spin–orbit coupling is left out, which can move the gradients at and beside Ce and Te. In our tests it moved some heavy elements' by next to nothing, and Bi's in Bi₂Se₃ by over half.", "We haven't compared a gradient at Ac with measurement, so the known error doesn't cover it.", "The gradients are those of the magnetic state, whose order, uneven filling of the orbitals or slight distortion can give a site a gradient or an asymmetry that the structure's symmetry forbids. Where it makes a site's atoms differ, the largest is given. An NQR line leaves out the hyperfine field of that order, which would split it.", "The remaining notes are on the crystal's structure and ground state.", "r²SCAN leaves the 4f electron of trivalent Ce at the Fermi level, which can make an insulator a metal. A partly filled 4f shell has several states in r²SCAN, and a calculation can end in one that is up to 0.1 eV per atom above the lowest.", "r²SCAN+rVV10 can choose the wrong magnetic order, or give one to a crystal that really has none."], "caution": "The crystal's structure or ground state is in some doubt; see the notes after the results.", "structure": {"cell": {"a": 8.296, "b": 14.369, "c": 8.875, "beta": 108.17}, "sites": [["Rb", "2a", 0, 0, 0], ["Rb", "4g", 0, 0.3311, 0], ["Ce", "2d", 0, 0.5, 0.5], ["Ac", "4h", 0, 0.1664, 0.5], ["Te", "4i", 0.2477, 0, 0.7143], ["Te", "8j", 0.2331, 0.338, 0.7136]], "relaxed_in": "r²SCAN+rVV10", "starting_structure": "a calculated one from the Alexandria database"}, "values": {"sites": {"Rb1": {"Vzz_1e21_V_per_m2": -2.31, "asymmetry": 0.17, "Vzz_axis": "at 43° to its shortest bond (to Te)", "isotope": "87Rb", "quadrupole_coupling_size_MHz": 7.47, "highest_NQR_line_MHz": 3.75}, "Rb2": {"Vzz_1e21_V_per_m2": -2.19, "asymmetry": 0.02, "Vzz_axis": "at 42° to its shortest bond (to Te)", "isotope": "87Rb", "quadrupole_coupling_size_MHz": 7.07, "highest_NQR_line_MHz": 3.54}, "Ce": {"Vzz_1e21_V_per_m2": null}, "Ac": {"Vzz_1e21_V_per_m2": 5.72, "asymmetry": 0.01}, "Te1": {"Vzz_1e21_V_per_m2": 1.54, "asymmetry": 0.04}, "Te2": {"Vzz_1e21_V_per_m2": 1.49, "asymmetry": 0.06}}}, "ground_state": {"method": "r²SCAN+rVV10", "program": "dft", "energy_above_hull_meV_per_atom": 3, "magnetic_order": "ferromagnetic", "kind_of_order_is_decided_in_this_method": false}, "notes_on_the_results": {"notes": ["In 10²¹ V/m², Vzz comes out as +0.97 (asymmetry 0.04) at Ce. That isn't given as a value, since the f shell may be partly filled, and this calculation can't be relied on for which of its orbitals are filled.", "The remaining notes are on the crystal's structure and ground state.", "The magnetic order is undecided, since the lowest states are too close to rank with confidence. The spins lie 8.3 Å or more apart and hardly couple, so they would be paramagnetic at all but the lowest temperatures.", "Beside the open 4f shell of trivalent Ce, the gap in r²SCAN+rVV10 usually opens at the 4f levels, and one of this size was typically a third of HSE06's in our tests."]}, "run_times": {"this_property": ["r²SCAN+rVV10 single point with electric field gradients (12 atoms, 96 k-points, spin-polarised): 94 s on 16 vCPUs (Intel Xeon)."]}}